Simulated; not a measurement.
{"formula": "HgCdTeS", "space_group": "R3m", "property": "Seebeck coefficient against doping and temperature", "of": {"carriers": "electrons"}, "method": {"name": "Boltzmann equation at a constant relaxation time, on HSE06's bands with spin–orbit coupling", "program": "The DFT code and BoltzTraP2 26.3.1", "known_error": "In our tests on five undoped semimetals at 300 K, it had the wrong sign in two, and missed the measured coefficients by 8 to 79 μV/K, while it gave another, Fe₂VAl, a false gap of about 1 eV. In later tests with the DFT code on ScAs and WSi₂, whose bands overlap by over 1 eV, it had the right signs, and missed their small coefficients by up to 7 μV/K. In our tests on 16 doped crystals with gaps under 1 eV in r²SCAN, it missed 66 measured coefficients by 20 μV/K in the median, and nine in ten by under 70. Our tests had bands that were fitted to HSE06's levels at fewer k-points."}, "notes": ["The undoped values hang on the gap, and the coefficient above all on the assumption that electrons and holes have the same relaxation time.", "Each mass is that of one parabolic band with as many electrons and the same conductivity or Seebeck coefficient. Those are of the electrons alone, and count the undoped crystal's own among them.", "The values without an axis are for grains of all orientations side by side.", "While one sign of carrier conducts, the coefficient depends on how the relaxation time changes with energy, and not on its length. The second set of values has scattering in proportion to the density of states, which in doped crystals missed measurements by more, nearly always falling short, and sometimes had the wrong sign.", "Doping only moves the Fermi level in the static crystal's bands, which is crude at 10²¹ per cm³. Phonon drag and polarons are left out, and whether the crystal can be so doped or so heated isn't calculated."], "caution": "Some of these results are doubtful; see the notes after them.", "structure": {"cell": {"a": 4.377, "c": 21.51}, "sites": [["Hg", "3a", 0, 0, 0], ["Cd", "3a", 0, 0, 0.482], ["Te", "3a", 0, 0, 0.6137], ["S", "3a", 0, 0, 0.1185]], "relaxed_in": "r²SCAN+rVV10", "starting_structure": "a calculated one from the Alexandria database"}, "values": {"net_doping_per_cm3": [1e+18, 1e+19, 1e+20, 1e+21], "seebeck_coefficient_microvolt_per_K": {"300 K": [-89, -56, null, null], "600 K": [-43, -97, null, null], "900 K": [-36, -92, null, null]}, "seebeck_coefficient_with_scattering_by_density_of_states_microvolt_per_K": {"300 K": [null, -9, null, null], "600 K": [-46, -22, null, null], "900 K": [-50, -37, null, null]}, "seebeck_coefficient_by_axis_microvolt_per_K": {"a": {"300 K": [null, -51, null, null], "600 K": [-14, -88, null, null], "900 K": [0, -69, null, null]}, "c": {"300 K": [-145, -68, null, null], "600 K": [-173, -126, null, null], "900 K": [-182, -159, null, null]}}, "conductivity_over_relaxation_time_1e18_per_ohm_m_s": {"300 K": [0.5, 2.3, null, null], "600 K": [1.1, 2.3, null, null], "900 K": [2.1, 2.7, null, null]}, "conductivity_over_relaxation_time_by_axis_1e18_per_ohm_m_s": {"a": {"300 K": [0.64, 2.6, null, null], "600 K": [1.4, 2.6, null, null], "900 K": [2.5, 3.1, null, null]}, "c": {"300 K": [0.24, 1.8, null, null], "600 K": [0.6, 1.7, null, null], "900 K": [1.3, 2.0, null, null]}}, "undoped_seebeck_coefficient_microvolt_per_K": {"300 K": -13, "600 K": -19, "900 K": -27}, "undoped_seebeck_coefficient_with_scattering_by_density_of_states_microvolt_per_K": {"300 K": -52, "600 K": -50, "900 K": -51}, "undoped_seebeck_coefficient_by_axis_microvolt_per_K": {"a": {"300 K": 4, "600 K": 12, "900 K": 10}, "c": {"300 K": -141, "600 K": -176, "900 K": -184}}, "undoped_conductivity_over_relaxation_time_1e18_per_ohm_m_s": {"300 K": 0.35, "600 K": 1.1, "900 K": 2.1}, "undoped_conductivity_over_relaxation_time_by_axis_1e18_per_ohm_m_s": {"a": {"300 K": 0.46, "600 K": 1.4, "900 K": 2.5}, "c": {"300 K": 0.13, "600 K": 0.53, "900 K": 1.2}}, "undoped_carriers_of_each_sign_per_cm3": {"300 K": 5.3e+17, "600 K": 2.7e+18, "900 K": 7.1e+18}, "fermi_level_above_the_conduction_band_bottom_eV": {"300 K": [0.08, 0.22, null, null], "600 K": [0.1, 0.2, null, null], "900 K": [0.13, 0.2, null, null]}, "conductivity_mass_in_electron_masses": {"300 K": [0.068, 0.12, null, null], "600 K": [0.1, 0.13, null, null], "900 K": [0.13, 0.15, null, null]}, "seebeck_mass_in_electron_masses": {"300 K": [0.051, 0.087, null, null], "600 K": [0.073, 0.093, null, null], "900 K": [0.096, 0.1, null, null]}, "highest_power_factor_over_relaxation_time_1e10_W_per_m_K2_s": {"300 K": null, "600 K": 2.6, "900 K": 5.4}, "doping_at_that_power_factor_per_cm3": {"300 K": null, "600 K": 3e+19, "900 K": 7e+19}, "seebeck_coefficient_at_that_power_factor_microvolt_per_K": {"300 K": null, "600 K": -69, "900 K": -75}, "with_a_coefficient_of_at_least_100_microvolt_per_K": {"highest_power_factor_over_relaxation_time_1e10_W_per_m_K2_s": {"900 K": 4.6}, "doping_at_that_power_factor_per_cm3": {"900 K": 3e+19}, "seebeck_coefficient_at_that_power_factor_microvolt_per_K": {"900 K": -100}}, "gap_of_these_bands_eV": 0.0}, "ground_state": {"method": "r²SCAN+rVV10", "program": "dft", "energy_above_hull_meV_per_atom": 85, "magnetic_order": "none"}, "notes_on_the_results": {"notes": ["Those differ slightly, which adds to the error of any difference between the runs, and can by itself fail a check.", "HSE06's levels were calculated at every k-point. A rough fit to them, from r²SCAN's bands, served only to choose the first of those k-points.", "The bands have next to no gap or overlap, against next to no gap or overlap in r²SCAN with spin–orbit coupling. A narrow gap or an overlap can change much with the method, and these results with it.", "Within 0.3 eV of their bottom, the conduction bands have minima at Γ (one valley).", "The sums count the calculated bands' states within 1.2 eV of the band edges, with BoltzTraP2's limit on the Fermi function's argument (fd._FD_XMAX) set to 60. For the second set, our script finds the mean squared velocity at each energy in bins of 0.005 meV, on up to eight randomly shifted k-meshes.", "BoltzTraP2 interpolated the bands from 140 k-points that symmetry leaves distinct, and misses further points near the edges by about 7 meV. As a check, the sums were repeated with those further points in the interpolation, and on a coarser mesh of the interpolated bands, each time with other random shifts. That changes the given tables of Seebeck coefficients and conductivities by 9% or less, with a coefficient's size taken as at least 86 μV/K and at most 500. Any that it changes by over 10%, or doesn't give, is null, as is an axis's coefficient wherever its conductivity is. So is any mass or power factor that rests on one, or itself changes by over 10%, or whose best doping isn't settled.", "If the real crystal has a gap, even HSE06 may leave it too narrow or closed, since the structure was relaxed without one, which can move the bonds that set it.", "The undoped crystal's own electrons and holes change the coefficient by 10 μV/K or more up to 10¹⁸ per cm³ at 300 K, up to 10¹⁹ at 600 K and up to 10¹⁹ at 900 K, and the second set's often at heavier doping and lower temperature too. Those values hang on the gap, and on giving electrons and holes the same relaxation time.", "A Seebeck coefficient is also null where the Fermi level would lie over 0.5 eV beyond the gap, which wasn't calculated.", "The highest power factor is sought among the dopings of 10¹⁷ to 10²¹ per cm³ that give the coefficient the carriers' own sign, and leave the Fermi level within 0.5 eV of the gap. At 600 and 900 K its coefficient is under 100 μV/K in size, so the carriers' own conduction of heat would leave a poor thermoelectric.", "The remaining notes are on the crystal's structure and ground state.", "The ground state's bands, in r²SCAN+rVV10, touch or overlap only slightly, and that functional can close a real gap."]}, "run_times": {"this_property": ["r²SCAN single point, 2 runs (4 atoms): 4 s (108 k-points) and 26 s (2,048 k-points) on 4 vCPUs.", "r²SCAN single point with band energies, 3 runs (4 atoms, 392 k-points): from 9 s (bands at 3 k-points) to 36 s (bands at 663 k-points) on 4 vCPUs (AMD EPYC), summing to 62 s.", "r²SCAN+SOC single point with band energies, 6 runs (4 atoms, 500 k-points): from 11 s (bands at 9 k-points) to 16 s (bands at 68 k-points) on 16 vCPUs (AMD EPYC), summing to 80 s.", "Gaussian-process model of a hybrid's correction to the bands, 5 runs: 1 to 2 s each on 4 vCPUs (AMD EPYC), summing to 8 s.", "HSE06+SOC single point with band energies, 4 runs (4 atoms, 49 k-points, light settings): from 70 s (bands at 20 k-points) to 1.8 min (bands at 28 k-points) on 16 vCPUs (AMD EPYC), summing to 5.5 min.", "HSE06+SOC single point with band energies (4 atoms, 49 k-points, bands at 164 k-points, light settings): 47 min on 16 vCPUs (Intel Xeon).", "BoltzTraP2, band interpolation and Boltzmann transport, 3 runs (4 atoms, 6 bands): from 20 s to 42 s (both of those: 140 irreducible k-points) on 4 vCPUs (AMD EPYC), summing to 86 s.", "BoltzTraP2, band interpolation and search for valleys (4 atoms, 6 bands, 140 irreducible k-points): 16 s on 4 vCPUs (AMD EPYC).", "Together these used 14 vCPU-hours."]}}